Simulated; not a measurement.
{"formula": "BiCmRu2O7", "space_group": "Imma", "property": "band gap", "method": {"name": "HSE06, without phonons or spin–orbit coupling", "program": "dft", "known_error": "We have no test on such magnets, and in our tests on four magnetic dioxides of actinides HSE06 missed the measured gap by 0.3 eV on average."}, "notes": ["The least direct gap is taken within one spin.", "Spin–orbit coupling, which is left out, may narrow or close this gap.", "In our tests on 266 insulators with bismuth, it took 0.45 eV off the gap in the median, and up to 1.7.", "HSE06's band edges were sought on its k-mesh, at points where the ground state's bands lie at or near their edges, and where its own levels pointed to a narrower gap. So a place that symmetry doesn't fix is usually taken from those bands, and is only rough.", "HSE06 with spin–orbit coupling isn't set up here for magnets.", "Coordinates of k are in the reciprocal axes of the conventional cell.", "The remaining notes are on the crystal's structure and ground state.", "Nearly all the compounds of Cm from which the hull is built are copies of like elements' compounds, so a missing competing phase is likelier than usual.", "Without a U, r²SCAN can turn an insulating oxide or halide with moments into a metal.", "The magnetic orders were compared without spin–orbit coupling, which is strong on Ru, and can change which is lowest.", "r²SCAN can give a metal moments that are too large, or that the real one lacks, and can choose the wrong order."], "caution": "Some of these results are doubtful; see the notes after them.", "values": {"band_gap_eV": 0.85, "gap_type": "indirect", "valence_top_at": "zone-boundary point k = (0, 0.5, 0.5)", "conduction_bottom_at": "Γ", "least_direct_gap_eV": 1.16, "least_direct_gap_at": "near k = (0.05, 0.01, 0.23)", "band_gap_with_spin_orbit_eV": null}, "structure": {"cell": {"a": 7.256, "b": 7.356, "c": 10.344}, "sites": [["Bi", "4c", 0.25, 0.25, 0.25], ["Cm", "4a", 0, 0, 0], ["Ru", "4b", 0, 0, 0.5], ["Ru", "4d", 0.25, 0.25, 0.75], ["O", "4e", 0, 0.25, 0.1234], ["O", "4e", 0, 0.25, 0.4228], ["O", "4e", 0, 0.25, 0.8353], ["O", "16j", 0.2023, 0.0451, 0.6262]], "relaxed_in": "r²SCAN", "starting_structure": "a guess, made by putting other elements into another crystal's structure, with its cell estimated from like compounds, by learned potentials and a fit to DFT's volumes"}, "ground_state": {"method": "r²SCAN", "program": "dft", "energy_above_hull_meV_per_atom": 9, "band_gap_eV": 0.0, "band_gap_with_spin_orbit_eV": 0.0, "magnetic_order": "ferrimagnetic", "kind_of_order_is_decided_in_this_method": false}, "notes_on_the_results": {"notes": ["Both edges belong to the spin of the negative moments.", "HSE06 can hold up moments and open a false gap in a compound of a 4d or 5d metal that is really a metal, as many ruthenates and molybdates are.", "The structure was relaxed as a metal's, since r²SCAN leaves it no gap.", "The remaining notes are on the crystal's structure and ground state.", "The magnetic order is undecided, since the lowest states are too close to rank with confidence."]}, "run_times": {"this_property": ["HSE06 single point with band energies, 3 runs (22 atoms, 60 k-points, spin-polarised): from 14 min to 32 min (both of those: bands at 11 k-points) on 16 vCPUs (Intel Xeon), summing to 62 min.", "PBEsol+U single point, 2 runs (22 atoms, 2×2×2 k-mesh, spin-polarised): 36 to 42 s each on 4 vCPUs (Intel Xeon).", "PBEsol+U search for the lowest filling of the orbitals (22 atoms, 2×2×2 k-mesh, spin-polarised, light settings): 9.3 min on 4 vCPUs (Intel Xeon).", "Together these used 17 vCPU-hours."]}}